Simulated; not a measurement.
{"series": "Core levels of the products of the adsorption of SiMe3Cl on the metals, nitrides and oxides that meet in selective deposition", "what_changes": "the surface", "about": "These values are gathered from the members' own records, and the series may have further members that aren't given here. A pair of members is compared in the methods that have both. The methods disagree on it if two put it in opposite orders, each by more than any stated margin, and it's otherwise too close to tell if one is within that margin. Signs are counted likewise. A percentage is null where the mean size is within the margin. Agreement between methods doesn't show that they're right.", "quantities": [{"quantity": "Si 2p3/2 binding energy from the Fermi level, in eV", "methods_and_checks": ["Plane-wave PAW DFT in VASP 6.6.1, as the difference of total energies with and without a core hole, corrected on a surface for the hole's periodic images. Each functional takes the same structure, which r²SCAN+rVV10 in our DFT code relaxed, mostly from a learned potential's proposal. Each element's binding energies are tied to one measured line, so the functionals' agreement on their size shows little, and it's their changes between members that test them. The runs have a frozen core, and on our test molecules r²SCAN's 2p shifts of Al, Si, P and S were on average 6 to 7% larger than all-electron PySCF's, by up to 0.6 eV, and some metals' were off by as large a share or more. A small shift whose initial- and final-state parts nearly cancel can be off by a larger one. A member with unlike atoms of an element gives the sort that its note names. Unless the quantity names an element, that atom can be of another element from one member to the next, as the one that binds comes first. Outside metals each face has its own zero, its vacuum level, so a change of binding energy between faces includes that of their potentials, and spectra wouldn't show it as it stands. Members can differ in their site and coverage, and their own records have the known errors."], "members": [{"member": "bare Co(0001)", "note": "2p3/2 of Si in C2H6Si, bonded to 2 C, and to 3 Co of the surface; its sort is unchecked against measurements", "r²SCAN": 99.16, "RPBE": 99.23, "PBEsol": 99.35}, {"member": "bare Ru(0001)", "note": "2p3/2 of Si in C3H9Si, bonded to 3 C, and to 3 Ru of the surface; its sort is unchecked against measurements", "r²SCAN": 99.66, "RPBE": 99.69, "PBEsol": 99.72}, {"member": "Ru(0001), with a quarter layer of O in hcp hollows (2×2)", "note": "2p3/2 of Si in C3H9Si, bonded to 3 C, and to O of the surface; its sort is unchecked against measurements", "r²SCAN": 100.4, "RPBE": 100.45, "PBEsol": 100.38}, {"member": "bare Mo(110)", "note": "2p3/2 of Si in C3H9Si, bonded to 3 C, and to 3 Mo of the surface; its sort is unchecked against measurements", "r²SCAN": 99.81, "RPBE": 99.85, "PBEsol": 99.89}, {"member": "Mo(110), with half a layer of O in threefold hollows (2×1)", "note": "2p3/2 of Si in C3H9Si, bonded to 3 C, and to O of the surface; its sort is unchecked against measurements", "r²SCAN": 100.83, "RPBE": 100.87, "PBEsol": 100.8}, {"member": "bare W(110)", "note": "2p3/2 of Si in C3H9Si, bonded to 3 C, and to 3 W of the surface; its sort is unchecked against measurements", "r²SCAN": 99.86, "RPBE": 99.91, "PBEsol": 99.95}, {"member": "bare TiN(100)", "note": "2p3/2 of Si in C3H9Si, bonded to 3 C, and to N of the surface; its sort is unchecked against measurements", "r²SCAN": 101.62, "RPBE": 101.51, "PBEsol": 101.45}], "agreement": {"margin": 0.1, "all methods": {"on_each_member's_sign": {"agree": 7, "disagree": 0}, "on_each_pair's_order": {"agree": 20, "disagree": 0, "too_close_to_tell": 1}}, "RPBE against r²SCAN": {"on_each_member's_sign": {"agree": 7, "disagree": 0}, "on_each_pair's_order": {"agree": 20, "disagree": 0, "too_close_to_tell": 1}, "mean_difference": 0.0243, "mean_absolute_difference_as_percent_of_the_mean_size": 0.1, "mean_absolute_difference_in_changes_between_members_as_percent_of_their_mean_size": 5.7}, "PBEsol against r²SCAN": {"on_each_member's_sign": {"agree": 7, "disagree": 0}, "on_each_pair's_order": {"agree": 20, "disagree": 0, "too_close_to_tell": 1}, "mean_difference": 0.0286, "mean_absolute_difference_as_percent_of_the_mean_size": 0.1, "mean_absolute_difference_in_changes_between_members_as_percent_of_their_mean_size": 13.8}}}, {"quantity": "shift from free SiMe3Cl's Si bonded to 3 C and Cl, in eV", "methods_and_checks": ["Plane-wave PAW DFT in VASP 6.6.1, as the difference of total energies with and without a core hole, corrected on a surface for the hole's periodic images. Each functional takes the same structure, which r²SCAN+rVV10 in our DFT code relaxed, mostly from a learned potential's proposal. Each element's binding energies are tied to one measured line, so the functionals' agreement on their size shows little, and it's their changes between members that test them. The runs have a frozen core, and on our test molecules r²SCAN's 2p shifts of Al, Si, P and S were on average 6 to 7% larger than all-electron PySCF's, by up to 0.6 eV, and some metals' were off by as large a share or more. A small shift whose initial- and final-state parts nearly cancel can be off by a larger one. A member with unlike atoms of an element gives the sort that its note names. Unless the quantity names an element, that atom can be of another element from one member to the next, as the one that binds comes first. Outside metals each face has its own zero, its vacuum level, so a change of binding energy between faces includes that of their potentials, and spectra wouldn't show it as it stands. Members can differ in their site and coverage, and their own records have the known errors."], "members": [{"member": "bare Co(0001)", "note": "2p3/2 of Si in C2H6Si, bonded to 2 C, and to 3 Co of the surface; counted from free SiMe3Cl's Si bonded to 3 C and Cl; its sort is unchecked against measurements", "r²SCAN": -2.74, "RPBE": -2.8, "PBEsol": -2.44}, {"member": "bare Ru(0001)", "note": "2p3/2 of Si in C3H9Si, bonded to 3 C, and to 3 Ru of the surface; counted from free SiMe3Cl's Si bonded to 3 C and Cl; its sort is unchecked against measurements", "r²SCAN": -2.21, "RPBE": -2.25, "PBEsol": -2.0}, {"member": "Ru(0001), with a quarter layer of O in hcp hollows (2×2)", "note": "2p3/2 of Si in C3H9Si, bonded to 3 C, and to O of the surface; counted from free SiMe3Cl's Si bonded to 3 C and Cl; its sort is unchecked against measurements", "r²SCAN": -1.3, "RPBE": -1.34, "PBEsol": -1.21}, {"member": "bare Mo(110)", "note": "2p3/2 of Si in C3H9Si, bonded to 3 C, and to 3 Mo of the surface; counted from free SiMe3Cl's Si bonded to 3 C and Cl; its sort is unchecked against measurements", "r²SCAN": -2.47, "RPBE": -2.51, "PBEsol": -2.27}, {"member": "Mo(110), with half a layer of O in threefold hollows (2×1)", "note": "2p3/2 of Si in C3H9Si, bonded to 3 C, and to O of the surface; counted from free SiMe3Cl's Si bonded to 3 C and Cl; its sort is unchecked against measurements", "r²SCAN": -0.99, "RPBE": -1.04, "PBEsol": -0.94}, {"member": "bare W(110)", "note": "2p3/2 of Si in C3H9Si, bonded to 3 C, and to 3 W of the surface; counted from free SiMe3Cl's Si bonded to 3 C and Cl; its sort is unchecked against measurements", "r²SCAN": -2.14, "RPBE": -2.21, "PBEsol": -2.03}, {"member": "bare TiN(100)", "note": "2p3/2 of Si in C3H9Si, bonded to 3 C, and to N of the surface; counted from free SiMe3Cl's Si bonded to 3 C and Cl; its sort is unchecked against measurements", "r²SCAN": -2.58, "RPBE": -2.67, "PBEsol": -2.54}, {"member": "hydroxylated monoclinic HfO₂(-111), with 2.3 terminal OH and 2.3 bridging OH per nm²", "note": "2p3/2 of Si in C3H9Si, bonded to 3 C, and to O of the surface; counted from free SiMe3Cl's Si bonded to 3 C and Cl; its sort is unchecked against measurements", "r²SCAN": -0.65, "HSE06": -0.64, "PBEsol": -0.69}], "agreement": {"margin": 0.1, "all methods": {"on_each_member's_sign": {"agree": 8, "disagree": 0}, "on_each_pair's_order": {"agree": 26, "disagree": 0, "too_close_to_tell": 2}}, "PBEsol against r²SCAN": {"on_each_member's_sign": {"agree": 8, "disagree": 0}, "on_each_pair's_order": {"agree": 26, "disagree": 0, "too_close_to_tell": 2}, "mean_difference": 0.12, "mean_absolute_difference_as_percent_of_the_mean_size": 6.9, "mean_absolute_difference_in_changes_between_members_as_percent_of_their_mean_size": 14.1}, "RPBE against r²SCAN": {"on_each_member's_sign": {"agree": 7, "disagree": 0}, "on_each_pair's_order": {"agree": 20, "disagree": 0, "too_close_to_tell": 1}, "mean_difference": -0.0557, "mean_absolute_difference_as_percent_of_the_mean_size": 2.7, "mean_absolute_difference_in_changes_between_members_as_percent_of_their_mean_size": 2.8}}}, {"quantity": "Cl 2p3/2 binding energy from the Fermi level, in eV", "methods_and_checks": ["Plane-wave PAW DFT in VASP 6.6.1, as the difference of total energies with and without a core hole, corrected on a surface for the hole's periodic images. Each functional takes the same structure, which r²SCAN+rVV10 in our DFT code relaxed, mostly from a learned potential's proposal. Each element's binding energies are tied to one measured line, so the functionals' agreement on their size shows little, and it's their changes between members that test them. The runs have a frozen core, and on our test molecules r²SCAN's 2p shifts of Al, Si, P and S were on average 6 to 7% larger than all-electron PySCF's, by up to 0.6 eV, and some metals' were off by as large a share or more. A small shift whose initial- and final-state parts nearly cancel can be off by a larger one. A member with unlike atoms of an element gives the sort that its note names. Unless the quantity names an element, that atom can be of another element from one member to the next, as the one that binds comes first. Outside metals each face has its own zero, its vacuum level, so a change of binding energy between faces includes that of their potentials, and spectra wouldn't show it as it stands. Members can differ in their site and coverage, and their own records have the known errors."], "members": [{"member": "bare Co(0001)", "note": "2p3/2 of Cl, bonded to 3 Co of the surface; its sort is unchecked against measurements", "r²SCAN": 198.74, "RPBE": 198.75, "PBEsol": 198.79}, {"member": "bare Ru(0001)", "note": "2p3/2 of Cl, bonded to 3 Ru of the surface; its sort is unchecked against measurements", "r²SCAN": 198.92, "RPBE": 198.98, "PBEsol": 199.04}, {"member": "Ru(0001), with a quarter layer of O in hcp hollows (2×2)", "note": "2p3/2 of Cl, bonded to 3 Ru of the surface; its sort is unchecked against measurements", "r²SCAN": 198.55, "RPBE": 198.62, "PBEsol": 198.68}, {"member": "bare Mo(110)", "note": "2p3/2 of Cl, bonded to 3 Mo of the surface; its sort is unchecked against measurements", "r²SCAN": 199.43, "RPBE": 199.45, "PBEsol": 199.49}, {"member": "Mo(110), with half a layer of O in threefold hollows (2×1)", "note": "2p3/2 of Cl, bonded to 3 Mo of the surface; its sort is unchecked against measurements", "r²SCAN": 198.94, "RPBE": 199.0, "PBEsol": 199.05}, {"member": "bare W(110)", "note": "2p3/2 of Cl, bonded to 3 W of the surface; its sort is unchecked against measurements", "r²SCAN": 199.62, "RPBE": 199.67, "PBEsol": 199.7}, {"member": "bare TiN(100)", "note": "2p3/2 of Cl, bonded to Ti of the surface; its sort is unchecked against measurements", "r²SCAN": 198.23, "RPBE": 198.19, "PBEsol": 198.17}], "agreement": {"margin": 0.1, "all methods": {"on_each_member's_sign": {"agree": 7, "disagree": 0}, "on_each_pair's_order": {"agree": 20, "disagree": 0, "too_close_to_tell": 1}}, "RPBE against r²SCAN": {"on_each_member's_sign": {"agree": 7, "disagree": 0}, "on_each_pair's_order": {"agree": 20, "disagree": 0, "too_close_to_tell": 1}, "mean_difference": 0.0329, "mean_absolute_difference_as_percent_of_the_mean_size": 0.0, "mean_absolute_difference_in_changes_between_members_as_percent_of_their_mean_size": 7.7}, "PBEsol against r²SCAN": {"on_each_member's_sign": {"agree": 7, "disagree": 0}, "on_each_pair's_order": {"agree": 20, "disagree": 0, "too_close_to_tell": 1}, "mean_difference": 0.07, "mean_absolute_difference_as_percent_of_the_mean_size": 0.0, "mean_absolute_difference_in_changes_between_members_as_percent_of_their_mean_size": 12.4}}}, {"quantity": "shift from free SiMe3Cl's Cl bonded to Si, in eV", "methods_and_checks": ["Plane-wave PAW DFT in VASP 6.6.1, as the difference of total energies with and without a core hole, corrected on a surface for the hole's periodic images. Each functional takes the same structure, which r²SCAN+rVV10 in our DFT code relaxed, mostly from a learned potential's proposal. Each element's binding energies are tied to one measured line, so the functionals' agreement on their size shows little, and it's their changes between members that test them. The runs have a frozen core, and on our test molecules r²SCAN's 2p shifts of Al, Si, P and S were on average 6 to 7% larger than all-electron PySCF's, by up to 0.6 eV, and some metals' were off by as large a share or more. A small shift whose initial- and final-state parts nearly cancel can be off by a larger one. A member with unlike atoms of an element gives the sort that its note names. Unless the quantity names an element, that atom can be of another element from one member to the next, as the one that binds comes first. Outside metals each face has its own zero, its vacuum level, so a change of binding energy between faces includes that of their potentials, and spectra wouldn't show it as it stands. Members can differ in their site and coverage, and their own records have the known errors."], "members": [{"member": "bare Co(0001)", "note": "2p3/2 of Cl, bonded to 3 Co of the surface; counted from free SiMe3Cl's Cl bonded to Si; its sort is unchecked against measurements", "r²SCAN": -1.57, "RPBE": -1.73, "PBEsol": -1.43}, {"member": "bare Ru(0001)", "note": "2p3/2 of Cl, bonded to 3 Ru of the surface; counted from free SiMe3Cl's Cl bonded to Si; its sort is unchecked against measurements", "r²SCAN": -1.35, "RPBE": -1.41, "PBEsol": -1.11}, {"member": "Ru(0001), with a quarter layer of O in hcp hollows (2×2)", "note": "2p3/2 of Cl, bonded to 3 Ru of the surface; counted from free SiMe3Cl's Cl bonded to Si; its sort is unchecked against measurements", "r²SCAN": -1.56, "RPBE": -1.61, "PBEsol": -1.34}, {"member": "bare Mo(110)", "note": "2p3/2 of Cl, bonded to 3 Mo of the surface; counted from free SiMe3Cl's Cl bonded to Si; its sort is unchecked against measurements", "r²SCAN": -1.26, "RPBE": -1.36, "PBEsol": -1.09}, {"member": "Mo(110), with half a layer of O in threefold hollows (2×1)", "note": "2p3/2 of Cl, bonded to 3 Mo of the surface; counted from free SiMe3Cl's Cl bonded to Si; its sort is unchecked against measurements", "r²SCAN": -1.28, "RPBE": -1.36, "PBEsol": -1.12}, {"member": "bare W(110)", "note": "2p3/2 of Cl, bonded to 3 W of the surface; counted from free SiMe3Cl's Cl bonded to Si; its sort is unchecked against measurements", "r²SCAN": -0.78, "RPBE": -0.9, "PBEsol": -0.7}, {"member": "bare TiN(100)", "note": "2p3/2 of Cl, bonded to Ti of the surface; counted from free SiMe3Cl's Cl bonded to Si; its sort is unchecked against measurements", "r²SCAN": -4.38, "RPBE": -4.44, "PBEsol": -4.25}, {"member": "hydroxylated monoclinic HfO₂(-111), with 2.3 terminal OH and 2.3 bridging OH per nm²", "note": "2p3/2 of Cl, bonded to Hf of the surface; counted from free SiMe3Cl's Cl bonded to Si; its sort is unchecked against measurements", "r²SCAN": -2.11, "HSE06": -2.1, "PBEsol": -2.08}], "agreement": {"margin": 0.1, "all methods": {"on_each_member's_sign": {"agree": 8, "disagree": 0}, "on_each_pair's_order": {"agree": 24, "disagree": 0, "too_close_to_tell": 4}}, "PBEsol against r²SCAN": {"on_each_member's_sign": {"agree": 8, "disagree": 0}, "on_each_pair's_order": {"agree": 24, "disagree": 0, "too_close_to_tell": 4}, "mean_difference": 0.146, "mean_absolute_difference_as_percent_of_the_mean_size": 8.2, "mean_absolute_difference_in_changes_between_members_as_percent_of_their_mean_size": 7.6}, "RPBE against r²SCAN": {"on_each_member's_sign": {"agree": 7, "disagree": 0}, "on_each_pair's_order": {"agree": 17, "disagree": 0, "too_close_to_tell": 4}, "mean_difference": -0.09, "mean_absolute_difference_as_percent_of_the_mean_size": 5.2, "mean_absolute_difference_in_changes_between_members_as_percent_of_their_mean_size": 4.2}}}, {"quantity": "C 1s binding energy from the Fermi level, in eV", "methods_and_checks": ["Plane-wave PAW DFT in VASP 6.6.1, as the difference of total energies with and without a core hole, corrected on a surface for the hole's periodic images. Each functional takes the same structure, which r²SCAN+rVV10 in our DFT code relaxed, mostly from a learned potential's proposal. Each element's binding energies are tied to one measured line, so the functionals' agreement on their size shows little, and it's their changes between members that test them. The runs have a frozen core, and on our test molecules r²SCAN's 2p shifts of Al, Si, P and S were on average 6 to 7% larger than all-electron PySCF's, by up to 0.6 eV, and some metals' were off by as large a share or more. A small shift whose initial- and final-state parts nearly cancel can be off by a larger one. A member with unlike atoms of an element gives the sort that its note names. Unless the quantity names an element, that atom can be of another element from one member to the next, as the one that binds comes first. Outside metals each face has its own zero, its vacuum level, so a change of binding energy between faces includes that of their potentials, and spectra wouldn't show it as it stands. Members can differ in their site and coverage, and their own records have the known errors."], "members": [{"member": "bare Co(0001)", "note": "1s of C in CH3, bonded to 3 H, and to 3 Co of the surface; its sort is unchecked against measurements", "r²SCAN": 283.83, "RPBE": 283.94, "PBEsol": 283.99}, {"member": "bare Ru(0001)", "note": "1s of C in C3H9Si, bonded to 3 H and Si, and to Ru of the surface; its sort is unchecked against measurements", "r²SCAN": 283.61, "RPBE": 283.64, "PBEsol": 283.64}, {"member": "Ru(0001), with a quarter layer of O in hcp hollows (2×2)", "note": "1s of C in C3H9Si, bonded to 3 H and Si; its sort is unchecked against measurements", "r²SCAN": 283.82, "RPBE": 283.95, "PBEsol": 283.85}, {"member": "bare Mo(110)", "note": "1s of C in C3H9Si, bonded to 3 H and Si, and to Mo of the surface; its sort is unchecked against measurements", "r²SCAN": 283.96, "RPBE": 283.99, "PBEsol": 284.0}, {"member": "Mo(110), with half a layer of O in threefold hollows (2×1)", "note": "1s of C in C3H9Si, bonded to 3 H and Si; its sort is unchecked against measurements", "r²SCAN": 284.02, "RPBE": 284.12, "PBEsol": 284.03}, {"member": "bare W(110)", "note": "1s of C in C3H9Si, bonded to 3 H and Si, and to W of the surface; its sort is unchecked against measurements", "r²SCAN": 283.87, "RPBE": 283.93, "PBEsol": 283.96}, {"member": "bare TiN(100)", "note": "1s of C in C3H9Si, bonded to 3 H and Si, and to Ti of the surface; its sort is unchecked against measurements", "r²SCAN": 285.13, "RPBE": 285.05, "PBEsol": 284.99}], "agreement": {"margin": 0.1, "all methods": {"on_each_member's_sign": {"agree": 7, "disagree": 0}, "on_each_pair's_order": {"agree": 12, "disagree": 0, "too_close_to_tell": 9}}, "RPBE against r²SCAN": {"on_each_member's_sign": {"agree": 7, "disagree": 0}, "on_each_pair's_order": {"agree": 14, "disagree": 0, "too_close_to_tell": 7}, "mean_difference": 0.0543, "mean_absolute_difference_as_percent_of_the_mean_size": 0.0, "mean_absolute_difference_in_changes_between_members_as_percent_of_their_mean_size": 16.9}, "PBEsol against r²SCAN": {"on_each_member's_sign": {"agree": 7, "disagree": 0}, "on_each_pair's_order": {"agree": 13, "disagree": 0, "too_close_to_tell": 8}, "mean_difference": 0.0314, "mean_absolute_difference_as_percent_of_the_mean_size": 0.0, "mean_absolute_difference_in_changes_between_members_as_percent_of_their_mean_size": 21.0}}}, {"quantity": "shift from free SiMe3Cl's C bonded to 3 H and Si, in eV", "methods_and_checks": ["Plane-wave PAW DFT in VASP 6.6.1, as the difference of total energies with and without a core hole, corrected on a surface for the hole's periodic images. Each functional takes the same structure, which r²SCAN+rVV10 in our DFT code relaxed, mostly from a learned potential's proposal. Each element's binding energies are tied to one measured line, so the functionals' agreement on their size shows little, and it's their changes between members that test them. The runs have a frozen core, and on our test molecules r²SCAN's 2p shifts of Al, Si, P and S were on average 6 to 7% larger than all-electron PySCF's, by up to 0.6 eV, and some metals' were off by as large a share or more. A small shift whose initial- and final-state parts nearly cancel can be off by a larger one. A member with unlike atoms of an element gives the sort that its note names. Unless the quantity names an element, that atom can be of another element from one member to the next, as the one that binds comes first. Outside metals each face has its own zero, its vacuum level, so a change of binding energy between faces includes that of their potentials, and spectra wouldn't show it as it stands. Members can differ in their site and coverage, and their own records have the known errors."], "members": [{"member": "bare Co(0001)", "note": "1s of C in CH3, bonded to 3 H, and to 3 Co of the surface; counted from free SiMe3Cl's C bonded to 3 H and Si; its sort is unchecked against measurements", "r²SCAN": -1.3, "RPBE": -1.39, "PBEsol": -1.1}, {"member": "bare Ru(0001)", "note": "1s of C in C3H9Si, bonded to 3 H and Si, and to Ru of the surface; counted from free SiMe3Cl's C bonded to 3 H and Si; its sort is unchecked against measurements", "r²SCAN": -1.49, "RPBE": -1.6, "PBEsol": -1.38}, {"member": "Ru(0001), with a quarter layer of O in hcp hollows (2×2)", "note": "1s of C in C3H9Si, bonded to 3 H and Si; counted from free SiMe3Cl's C bonded to 3 H and Si; its sort is unchecked against measurements", "r²SCAN": -1.11, "RPBE": -1.14, "PBEsol": -1.04}, {"member": "bare Mo(110)", "note": "1s of C in C3H9Si, bonded to 3 H and Si, and to Mo of the surface; counted from free SiMe3Cl's C bonded to 3 H and Si; its sort is unchecked against measurements", "r²SCAN": -1.55, "RPBE": -1.68, "PBEsol": -1.45}, {"member": "Mo(110), with half a layer of O in threefold hollows (2×1)", "note": "1s of C in C3H9Si, bonded to 3 H and Si; counted from free SiMe3Cl's C bonded to 3 H and Si; its sort is unchecked against measurements", "r²SCAN": -1.03, "RPBE": -1.09, "PBEsol": -1.01}, {"member": "bare W(110)", "note": "1s of C in C3H9Si, bonded to 3 H and Si, and to W of the surface; counted from free SiMe3Cl's C bonded to 3 H and Si; its sort is unchecked against measurements", "r²SCAN": -1.36, "RPBE": -1.5, "PBEsol": -1.32}, {"member": "bare TiN(100)", "note": "1s of C in C3H9Si, bonded to 3 H and Si, and to Ti of the surface; counted from free SiMe3Cl's C bonded to 3 H and Si; its sort is unchecked against measurements", "r²SCAN": -2.31, "RPBE": -2.44, "PBEsol": -2.3}, {"member": "hydroxylated monoclinic HfO₂(-111), with 2.3 terminal OH and 2.3 bridging OH per nm²", "note": "1s of C in C3H9Si, bonded to 3 H and Si; counted from free SiMe3Cl's C bonded to 3 H and Si; its sort is unchecked against measurements", "r²SCAN": -0.86, "HSE06": -0.85, "PBEsol": -0.89}], "agreement": {"margin": 0.1, "all methods": {"on_each_member's_sign": {"agree": 8, "disagree": 0}, "on_each_pair's_order": {"agree": 22, "disagree": 0, "too_close_to_tell": 6}}, "PBEsol against r²SCAN": {"on_each_member's_sign": {"agree": 8, "disagree": 0}, "on_each_pair's_order": {"agree": 22, "disagree": 0, "too_close_to_tell": 6}, "mean_difference": 0.065, "mean_absolute_difference_as_percent_of_the_mean_size": 5.3, "mean_absolute_difference_in_changes_between_members_as_percent_of_their_mean_size": 17.1}, "RPBE against r²SCAN": {"on_each_member's_sign": {"agree": 7, "disagree": 0}, "on_each_pair's_order": {"agree": 17, "disagree": 0, "too_close_to_tell": 4}, "mean_difference": -0.0986, "mean_absolute_difference_as_percent_of_the_mean_size": 6.8, "mean_absolute_difference_in_changes_between_members_as_percent_of_their_mean_size": 10.4}}}, {"quantity": "shift from the substrate's own line, of a surface atom that the species has changed, in eV", "methods_and_checks": ["Plane-wave PAW DFT in VASP 6.6.1, as the difference of total energies with and without a core hole, corrected on a surface for the hole's periodic images. Each functional takes the same structure, which r²SCAN+rVV10 in our DFT code relaxed, mostly from a learned potential's proposal. Each element's binding energies are tied to one measured line, so the functionals' agreement on their size shows little, and it's their changes between members that test them. The runs have a frozen core, and on our test molecules r²SCAN's 2p shifts of Al, Si, P and S were on average 6 to 7% larger than all-electron PySCF's, by up to 0.6 eV, and some metals' were off by as large a share or more. A small shift whose initial- and final-state parts nearly cancel can be off by a larger one. A member with unlike atoms of an element gives the sort that its note names. Unless the quantity names an element, that atom can be of another element from one member to the next, as the one that binds comes first. Outside metals each face has its own zero, its vacuum level, so a change of binding energy between faces includes that of their potentials, and spectra wouldn't show it as it stands. Members can differ in their site and coverage, and their own records have the known errors."], "members": [{"member": "bare Co(0001)", "note": "2p3/2 of surface Co bonded to 9 Co, and to C of the species; its own record has a doubt; its sort is unchecked against measurements", "r²SCAN": -0.05, "RPBE": -0.13, "PBEsol": -0.14}, {"member": "bare Ru(0001)", "note": "3d5/2 of surface Ru bonded to 9 Ru, and to Cl of the species; its sort is unchecked against measurements", "r²SCAN": -0.28, "RPBE": -0.27, "PBEsol": -0.24}, {"member": "Ru(0001), with a quarter layer of O in hcp hollows (2×2)", "note": "3d5/2 of surface Ru bonded to 9 Ru, and to Cl of the species; its sort is unchecked against measurements", "r²SCAN": -0.36, "RPBE": -0.34, "PBEsol": -0.31}, {"member": "bare Mo(110)", "note": "3d5/2 of surface Mo bonded to 10 Mo, and to Cl of the species; its sort is unchecked against measurements", "r²SCAN": -0.16, "RPBE": -0.18, "PBEsol": -0.17}, {"member": "Mo(110), with half a layer of O in threefold hollows (2×1)", "note": "3d5/2 of surface Mo bonded to O and 10 Mo, and to Cl of the species; its sort is unchecked against measurements", "r²SCAN": 0.14, "RPBE": 0.1, "PBEsol": 0.11}, {"member": "bare W(110)", "note": "4f7/2 of surface W bonded to 10 W, and to Cl of the species; its sort is unchecked against measurements", "r²SCAN": -0.16, "RPBE": -0.16, "PBEsol": -0.15}, {"member": "bare TiN(100)", "note": "2p3/2 of surface Ti bonded to 5 N, and to Cl of the species; its sort is unchecked against measurements", "r²SCAN": 0.42, "RPBE": 0.35, "PBEsol": 0.34}, {"member": "hydroxylated monoclinic HfO₂(-111), with 2.3 terminal OH and 2.3 bridging OH per nm²", "note": "4f7/2 of surface Hf bonded to 6 O, and to Cl of the species; its sort is unchecked against measurements", "r²SCAN": 0.1, "HSE06": 0.1, "PBEsol": 0.08}], "agreement": {"margin": 0.1, "all methods": {"on_each_member's_sign": {"agree": 5, "disagree": 0, "too_close_to_tell": 3}, "on_each_pair's_order": {"agree": 20, "disagree": 0, "too_close_to_tell": 8}}, "PBEsol against r²SCAN": {"on_each_member's_sign": {"agree": 6, "disagree": 0, "too_close_to_tell": 2}, "on_each_pair's_order": {"agree": 20, "disagree": 0, "too_close_to_tell": 8}, "mean_difference": -0.0162, "mean_absolute_difference_as_percent_of_the_mean_size": 19.8, "mean_absolute_difference_in_changes_between_members_as_percent_of_their_mean_size": 20.2}, "RPBE against r²SCAN": {"on_each_member's_sign": {"agree": 5, "disagree": 0, "too_close_to_tell": 2}, "on_each_pair's_order": {"agree": 16, "disagree": 0, "too_close_to_tell": 5}, "mean_difference": -0.0257, "mean_absolute_difference_as_percent_of_the_mean_size": 15.3, "mean_absolute_difference_in_changes_between_members_as_percent_of_their_mean_size": 15.2}}}]}